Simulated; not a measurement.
{"formula": "Sr2BiNbO6", "space_group": "P4mm", "property": "band gap", "method": {"name": "HSE06, without phonons or spin–orbit coupling, but for the values that name the coupling", "program": "dft", "known_error": "In our tests on 25 oxides of early transition metals to which it gave 2 to 4 eV, HSE06 missed the measured gap, mostly an edge of absorption, by 0.4 eV on average, and was usually too wide."}, "notes": ["HSE06's band edges were sought on its k-mesh, at points where the ground state's bands lie at or near their edges, and where its own levels pointed to a narrower gap. So a place that symmetry doesn't fix is usually taken from those bands, and is only rough.", "The change that spin–orbit coupling makes to the gap is from HSE06 made self-consistent with it.", "Coordinates of k are in the reciprocal axes of the conventional cell."], "values": {"band_gap_eV": 3.12, "gap_type": "indirect", "valence_top_at": "A", "conduction_bottom_at": "near k = (0.26, 0, 0)", "least_direct_gap_eV": 3.39, "least_direct_gap_at": "near k = (0.07, 0, 0.5)", "band_gap_with_spin_orbit_eV": 2.47, "least_direct_gap_with_spin_orbit_eV": 2.55}, "structure": {"cell": {"a": 5.82, "c": 4.813}, "sites": [["Sr", "2c", 0.5, 0, 0], ["Bi", "1a", 0, 0, 0.4258], ["Nb", "1b", 0.5, 0.5, 0.4224], ["O", "1a", 0, 0, 0.8746], ["O", "1b", 0.5, 0.5, 0.8048], ["O", "4d", 0.2725, 0.2725, 0.3076]], "relaxed_in": "r²SCAN", "starting_structure": "a calculated one from the Alexandria database"}, "ground_state": {"method": "r²SCAN", "program": "dft", "energy_above_hull_meV_per_atom": 120, "band_gap_eV": 2.48, "band_gap_with_spin_orbit_eV": 1.94, "magnetic_order": "none"}, "notes_on_the_results": {"notes": ["The remaining notes are on the crystal's structure and ground state.", "Another structure of this formula, one from the Materials Project in space group Pn-3, lies 42 meV per atom below the crystal."]}, "run_times": {"this_property": ["HSE06 single point with band energies, 2 runs (10 atoms): 9 s (36 k-points, bands at 4 k-points) and 11 s (54 k-points, bands at 6 k-points) on 16 vCPUs (AMD EPYC).", "HSE06+SOC single point with band energies (10 atoms, 36 k-points, bands at 4 k-points): 70 s on 16 vCPUs (Intel Xeon).", "Together these used 24 vCPU-minutes."]}}